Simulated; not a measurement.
{"formula": "Hf3S", "space_group": "Cmcm", "property": "Bader charges", "method": {"name": "r²SCAN, with Bader's analysis of the density", "program": "our DFT code", "known_error": "In our tests on over 100 crystals, our DFT code's and VASP's mean charges of an element differed by 0.01 e in the median, and by about 0.3 e at most, in perchlorates, where our DFT code's match a calculation with all the electrons."}, "notes": ["Sites are numbered by element in the order of the structure's list, and are given only where an element's atoms differ by 0.05 e or more.", "A Bader charge is not an oxidation state: in a salt it's usually smaller, and in an alloy it also counts how the atoms share the space.", "Our own script averages the atoms' charges, and gives any maximum of the density on a bond between two like atoms of a non-metal or metalloid to those atoms.", "Electrons between the atoms, as in an electride, count as an atom's unless the density has a maximum there.", "The values leave out spin–orbit coupling."], "structure": {"cell": {"a": 3.471, "b": 10.084, "c": 8.604}, "sites": [["Hf", "4c", 0, 0.0666, 0.25], ["Hf", "8f", 0, 0.3647, 0.0448], ["S", "4c", 0, 0.7782, 0.25]], "relaxed_in": "r²SCAN", "starting_structure": "a calculated one from the Alexandria database"}, "values": {"mean_charges_e": {"Hf": 0.56, "S": -1.68}, "charges_of_unlike_sites_e": {"Hf1": 0.83, "Hf2": 0.42}, "mean_basin_volumes_Å3": {"Hf": 18.6, "S": 19.5}}, "ground_state": {"method": "r²SCAN", "program": "our DFT code", "energy_above_hull_meV_per_atom": 95, "magnetic_order": "none"}, "run_times": {"this_property": ["Our DFT code, r²SCAN single point with Bader charges (8 atoms, 600 k-points): 37 s on 4 vCPUs (AMD EPYC)."]}}